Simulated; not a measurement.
{"fragment": "SiBr", "formula": "SiBr", "face": "TiSi(210)", "about": "Part of a network of reactions for the thermal atomic layer deposition of TiSi on itself. The slab was cut from the crystal at rev-vdW-DF2's lattice (a = 6.520, b = 3.632, c = 4.994 Å), and is 8.2 Å thick, with its lowest 56% of atoms held and Si outermost. In rev-vdW-DF2 it had the lowest surface energy of 38 endings of 9 low-index faces that aren't polar, each in its smallest cell, at chemical potentials midway between those of the film's equilibria with its two neighbouring solids. In rev-vdW-DF2's tests of this slab with Cl, CO and an adatom, a finer k-mesh than the energies' moved an energy of adsorption by up to 0.005 eV (0.3%), a wider cell (where the site was the same) by 0.006 eV (0.4%), and more held layers by 0.03 eV (1.6%), where the percentages are of those energies' mean size.", "method": "Plane-wave PAW DFT. rev-vdW-DF2 made the structures and vibrations, from starts that learned potentials proposed, and r²SCAN+rVV10, optB88-vdW and RPBE are single points on those structures. optB88-vdW is close kin to rev-vdW-DF2, so their agreement shows little, and RPBE has no dispersion, so it binds large fragments too weakly. A star marks what is adsorbed. Each fragment is alone in its cell on a clean face, where a film that grows is crowded and rough. Energies are electronic, with no zero-point energy unless they say so. The slab is Ti32Si32, with its lowest 36 atoms held, in a cell of 0.97 nm² by 25 Å, with a dipole correction. Its k-mesh is 2×2 shifted for structures and 3×3 shifted for energies, which are extrapolated from a Gaussian smearing of 0.2 eV. Each energy had a search for lower electronic states. rev-vdW-DF2's also tested for a magnet, and the other methods have spin only where it found one. Free molecules and solids were relaxed in rev-vdW-DF2 too, in cells and meshes of their own, and each method has one cutoff for them and the slab. Atoms count as bonded within 1.22 times the sum of their covalent radii plus 0.1 Å, and hollows of different stacking aren't told apart. Wavenumbers are with the slab held still, so by the reduced mass the stretch of a bond to one of its atoms is too low, by up to about half where that atom is much the lighter.", "search": "The learned potential PET-MAD relaxed 40 starts, which were made by docking it at random sites. It then tried 16 changes to the lowest. Another learned potential relaxed 48 more starts. DFT relaxed 5 of the proposed structures.", "known_errors": ["Against 9 binding energies of H, O and small molecules on Ru, Rh and Ir, derived from measurements, the mean absolute error was 0.33 eV (29% of the mean size) in rev-vdW-DF2, 0.49 (43%) in r²SCAN+rVV10, 0.33 (29%) in optB88-vdW and 0.29 (25%) in RPBE. In rev-vdW-DF2, all of them were too strong. RPBE's error is mostly that of NH₃ and two alkanes, which it binds too weakly or not at all. In rev-vdW-DF2, 7 differences between them of over 0.2 eV (0.61 on average) were 25% off, and 100% had the right sign. So rev-vdW-DF2 missed our pass mark (0.2 eV and 25%, with differences under 50% off and 85% right in sign). Trends between faces are barely tested. No measured case had a halogen, a precursor or a large ligand, or was on Mo or a compound.", "A random 75 early fragments were searched again, about three times as hard and from another seed. In rev-vdW-DF2 that found a state over 0.1 eV lower (3% of a mean formation energy) in 6 of them, by at most 0.8 eV. The larger ones among them had had about 50 to 65 starts on PET-MAD, where later ones have 112."], "first_starts_that_became_something_else_on_PET-MAD": {"Br* + Si*": 4}, "formation_energy_eV": {"reaction": "SiH4(g) + HBr(g) → SiBr* + 2.5 H2(g)", "rev-vdW-DF2": -1.31, "r²SCAN+rVV10": -1.14, "optB88-vdW": -1.27, "RPBE": -0.62, "range": "0.69 eV, 64% of their mean size (0.17 eV without RPBE)", "signs": "agree"}, "in_rev-vdW-DF2": {"bonded": "Si to 1 Si and 2 Ti; Br to 1 Ti", "bonds_to_the_slab_Å": {"Si1–Si(s)": [2.39], "Si1–Ti(s)": [2.58, 2.95], "Br2–Ti(s)": [2.59]}, "own_bonds_Å": {"Si1–Br2": 2.43}, "bader_charge_e": -0.42, "bader_charges_e": {"Si1": 0.15, "Br2": -0.57}, "work_function_eV": {"clean": 4.59, "with_it": 4.7}, "d_band_centre_of_the_bonded_atoms_when_clean_eV": 1.05, "largest_move_of_a_slab_atom_Å": 0.18, "wavenumbers_cm-1": "50 80 117 159 239 281", "poses_and_their_eV_above_it_on_the_structures_mesh": [["Si to 1 Si and 2 Ti; Br to 1 Ti", 0.0], ["Si to 1 Si and 3 Ti; Br to 1 Ti", 0.04], ["Si to 1 Si and 2 Ti; Br to 1 Ti", 0.15], ["Si to 2 Si and 2 Ti", 0.42]], "structure_Å": "Si1 0.00 0.00 1.53; Br2 -1.24 -1.95 2.31; Ti(s) -0.35 0.98 -0.83; Ti(s) -0.98 -2.12 -0.26; Si(s) 1.46 -1.19 0.06"}, "doubts": ["Some of these results are doubtful; see the notes after them."], "notes_on_the_results": {"doubts": ["In DFT 1 of its 5 starts didn't stay whole, and the lowest of those became Br* + Si*, so this minimum may be a high and short-lived one, whose energy is no guide to how strongly the face binds it."]}, "run_times": ["a search for a fragment's poses with the learned potential PET-MAD (66 atoms): 110 s on 16 vCPUs (AMD EPYC).", "relaxations with a learned potential, and not DFT (66 atoms): 8 s on one shared H100.", "rev-vdW-DF2 relaxation of a slab, 6 runs (64 to 66 atoms): 51 to 188 s each on 16 vCPUs (AMD EPYC, Intel Xeon).", "rev-vdW-DF2 single point on a slab, with a search for lower electronic states, 4 runs (64 to 66 atoms): 60 to 227 s each on 16 vCPUs (AMD EPYC, Intel Xeon).", "r²SCAN+rVV10 single point on a slab, with a search for lower electronic states, 2 runs (64 to 66 atoms): 146 to 346 s each on 16 vCPUs (AMD EPYC, Intel Xeon).", "optB88-vdW single point on a slab, with a search for lower electronic states, 2 runs (64 to 66 atoms): 72 to 115 s each on 16 vCPUs (Intel Xeon).", "RPBE single point on a slab, with a search for lower electronic states, 2 runs (64 to 66 atoms): 23 to 32 s each on 16 vCPUs (AMD EPYC, Intel Xeon).", "rev-vdW-DF2 force constants of an adsorbate by finite differences in the DFT code (66 atoms): 195 s on 16 vCPUs (Intel Xeon)."]}